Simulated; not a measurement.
{"formula": "SrNiRhGa2", "space_group": "I-4m2", "property": "Bader charges", "method": {"name": "r²SCAN, with Bader's analysis of the density", "program": "our DFT code", "known_error": "In our tests on over 100 crystals, our DFT code's and VASP's mean charges of an element differed by 0.01 e in the median, and by about 0.3 e at most, in perchlorates, where our DFT code's match a calculation with all the electrons."}, "notes": ["A Bader charge is not an oxidation state: in a salt it's usually smaller, and in an alloy it also counts how the atoms share the space.", "Our own script averages the atoms' charges, and gives any maximum of the density on a bond between two like atoms of a non-metal or metalloid to those atoms.", "Electrons between the atoms, as in an electride, count as an atom's unless the density has a maximum there."], "values": {"mean_charges_e": {"Sr": 1.38, "Ni": -0.36, "Rh": -0.83, "Ga": -0.1}, "mean_basin_volumes_Å3": {"Sr": 18.3, "Ni": 16.2, "Rh": 21.4, "Ga": 18.6}}, "structure": {"cell": {"a": 4.152, "c": 10.814}, "sites": [["Sr", "2a", 0, 0, 0], ["Ni", "2c", 0, 0.5, 0.25], ["Rh", "2d", 0, 0.5, 0.75], ["Ga", "4e", 0, 0, 0.3648]], "relaxed_in": "r²SCAN", "starting_structure": "a calculated one from the Alexandria database"}, "ground_state": {"method": "r²SCAN", "program": "our DFT code", "energy_above_hull_meV_per_atom": 36, "magnetic_order": "none"}, "run_times": {"this_property": ["Our DFT code, r²SCAN single point with Bader charges (5 atoms, 972 k-points): 23 s on 4 vCPUs (AMD EPYC)."]}}